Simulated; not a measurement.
{"formula": "Ba4Fe3S6F4", "space_group": "Pnma", "property": "surface energy and band edges", "of": {"face": "(1 1 0)", "termination": "S, with S at 1.31 Å, Fe at 1.64 Å, 2 Ba at 1.99 Å, S at 2.11 Å and 4 F at 2.45 Å beneath it as cut"}, "method": {"name": "r²SCAN on a slab", "program": "dft"}, "notes": ["The cut isn't flat, but goes round some atoms.", "The cut breaks 10.0 Ba–S (3.25 to 3.49 Å), 5.7 Ba–F (2.63 to 2.67 Å) and 1.4 Fe–S (2.35 Å) bonds per nm², for the two new faces together.", "The slab is bare and stoichiometric. A learned potential (PET-OMat) chose its cut and starting positions, from which r²SCAN relaxed it.", "The remaining notes are on the crystal's structure and ground state.", "r²SCAN can choose the wrong magnetic order, or give one to a crystal that really has none."], "caution": "Some of these results are doubtful; see the notes after them.", "values": {"surface_energy_J_per_m2": null, "ionisation_energy_eV": null, "electron_affinity_eV": null}, "structure": {"cell": {"a": 12.307, "b": 19.195, "c": 6.117}, "sites": [["Ba", "8d", 0.0017, 0.0796, 0.2485], ["Ba", "8d", 0.2487, 0.0781, 0.7421], ["Fe", "4c", 0.0594, 0.25, 0.8942], ["Fe", "4c", 0.2039, 0.25, 0.3659], ["Fe", "4c", 0.4082, 0.25, 0.9116], ["S", "4c", 0.0204, 0.25, 0.2604], ["S", "4c", 0.2362, 0.25, 0.7465], ["S", "8d", 0.0109, 0.651, 0.2547], ["S", "8d", 0.2393, 0.648, 0.7388], ["F", "8d", 0.1236, -0.0009, 0.4959], ["F", "8d", 0.1237, 0.0009, 0.9953]], "relaxed_in": "r²SCAN", "starting_structure": "a measured one from the Crystallography Open Database", "slab": {"atoms": 136, "thickness_A": 10.4, "surface_cell": {"a": 12.23, "b": 23.61, "gamma": 75.0}}}, "ground_state": {"method": "r²SCAN", "program": "dft", "energy_above_hull_meV_per_atom": 1, "magnetic_order": "antiferromagnetic"}, "notes_on_the_results": {"notes": ["More than 3.5 Å below the face, neighbouring atoms move 1.4 Å against each other as the slab relaxes, so it may no longer be a piece of this crystal. So its figures are unreliable, and none is given as a value.", "The remaining notes are on the crystal's structure and ground state.", "The crystal's relaxation moved far from the starting structure.", "An atom of Fe has a shortest bond of 2.35 Å, against 2.51 in the starting structure.", "Without a U, the gap in r²SCAN of a compound with moments on an open d shell can be several times too narrow."], "on_the_method": {"known_error": "None applies, since it gives no value."}}, "run_times": {"this_property": ["The learned potential PET-OMat, first guess at the structure, which DFT may not use (136 atoms): 28 s on 4 vCPUs (AMD EPYC).", "The learned potential PET-OMat, screening and relaxations of candidate slabs, 4 runs: from 10 s (at most 96 atoms) to 5.2 min (at most 200 atoms, 4 faces) on 16 vCPUs, summing to 8.3 min.", "r²SCAN single point (272 atoms, 9 k-points, spin-polarised, cell with vacuum): 14 min on 32 vCPUs (AMD EPYC).", "r²SCAN single point, 3 runs (136 atoms, spin-polarised): from 2.1 min (3×3×3 k-mesh) to 4.2 min (6 k-points, cell with vacuum) on 16 vCPUs (AMD EPYC), summing to 8.9 min.", "r²SCAN single point, out of memory (272 atoms, 15 k-points, spin-polarised, cell with vacuum): 27 s on 16 vCPUs (Intel Xeon).", "r²SCAN relaxation in a fixed cell (136 atoms, 2 k-points, spin-polarised, cell with vacuum, 18 steps): 8.8 min on 16 vCPUs (AMD EPYC).", "r²SCAN single point with band energies, 2 runs (136 atoms, bands at 1 k-point, spin-polarised): 66 s (4 k-points) and 3.3 min (15 k-points) on 16 vCPUs.", "HSE06 single point with band energies (136 atoms, 4 k-points, bands at 1 k-point, spin-polarised): 7.8 min on 32 vCPUs (Intel Xeon).", "Together these used 20 vCPU-hours.", "These runs were for 2 cuts of its faces together."]}}